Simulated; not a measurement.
{"formula": "Ca2AgZnF8", "space_group": "P-1", "property": "a calculation that gave no result", "of": {"calculation": "magnetocrystalline anisotropy", "settings": {"functional": "r2SCAN", "self-consistent": false}}, "method": {"name": "magnetocrystalline anisotropy, for the crystal as relaxed in r²SCAN", "program": "dft"}, "notes": ["The remaining notes are on the crystal's structure and ground state.", "r²SCAN can choose the wrong magnetic order, or give one to a crystal that really has none."], "caution": "The crystal's structure or ground state is in some doubt; see the notes after the results.", "structure": {"cell": {"a": 3.898, "b": 5.313, "c": 7.666, "alpha": 83.89, "beta": 89.34, "gamma": 83.41}, "sites": [["Ag", "1a", 0, 0, 0], ["Ca", "2i", 0.4995, 0.497, 0.2573], ["Zn", "1b", 0, 0, 0.5], ["F", "2i", 0.0469, 0.2468, 0.2914], ["F", "2i", 0.0508, 0.2421, 0.764], ["F", "2i", 0.4315, 0.7643, 0.4766], ["F", "2i", 0.4462, 0.7456, 0.9798]], "relaxed_in": "r²SCAN", "starting_structure": "a calculated one from the Alexandria database"}, "ground_state": {"method": "r²SCAN", "program": "dft", "energy_above_hull_meV_per_atom": 54, "magnetic_order": "ferromagnetic", "kind_of_order_is_decided_in_this_method": false}, "notes_on_the_results": {"notes": ["The anisotropy is not settled, since second variation couldn't be solved, and self-consistent runs alone aren't made for an order of so low a symmetry. The finest k-mesh has 72 points, with a smearing of 0.05 eV.", "The remaining notes are on the crystal's structure and ground state.", "The magnetic order is undecided, since the lowest states are too close to rank with confidence.", "The gap depends on the order: in r²SCAN and on the same k-points, another state, with opposed spins and no net moment, has a gap that is 0.09 eV wider.", "Without a U, the gap in r²SCAN of a compound with moments on an open d shell can be several times too narrow."]}, "run_times": {"this_calculation": ["r²SCAN single point with force-theorem magnetic anisotropy, stopped by an error (12 atoms, 72 k-points, spin-polarised): 26 s on 16 vCPUs (AMD EPYC).", "r²SCAN single point (12 atoms, 72 k-points, spin-polarised): 36 s on 4 vCPUs (AMD EPYC).", "pymatgen, Ewald sums of magnetic dipoles: 1 s on 4 vCPUs (AMD EPYC).", "Together these used 9.4 vCPU-minutes."]}}